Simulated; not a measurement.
{"molecule": "NbO(OMe)2", "what": "The cross section and rate for the ionisation of dimethoxooxoniobium by electrons, with its polarisability, in the gas", "formula": "C2H6NbO3", "ligands": {"OMe": "methoxo"}, "about": "Each species is calculated as one molecule in vacuum, in its lowest form found. Molecules are chosen to fill series, and some have never been made.", "series": ["The ions of MO(OMe)2, in the gas", "The ions of Nb(O)X2, in the gas", "The ions of NbO(OMe)ₙ, in the gas"], "method": {"structure": "The lowest form found of the neutral, a doublet, from starts that the learned potential OrbMol-v2 proposed. It was relaxed in ωB97X-D3(BJ), in PySCF.", "cross_section": "The binary-encounter-Bethe (BEB) model of Kim and Rudd (Phys. Rev. A 50, 3954), a formula with no fitted constant, on the binding and kinetic energies of Hartree–Fock orbitals from PySCF 2.15.1. Those are in def2-TZVP. The level with the largest share (98%) of the orbital that ωB97X-D3(BJ)'s ion lacks is moved to ωB97M-V's vertical ionisation energy, as is any that lies above that, and the others keep Hartree–Fock's energies, which are often too deep. The rates depend strongly on those levels, so they're rougher than the peak. It's the total over all the ions that a collision gives, but leaves out excitation followed by autoionisation. Orbitals of like energies are listed together. Atoms beyond Ne have that basis uncontracted, and SBKJC core potentials, after Huo and Kim (Chem. Phys. Lett. 319, 576). Ionisation from those cores is left out.", "on_G₀W₀'s_levels": "The same sum, on ωB97X-D3(BJ)'s orbitals in that basis, with their binding energies from PySCF's G₀W₀ (density-fitted, by analytic continuation), and with no level moved. Each estimates a band of the photoelectron spectrum, without spin–orbit coupling, though beyond about 20 eV a real band often breaks up into satellites. Levels that DFT puts deeper than 40 eV only keep DFT's energies, and are marked so. A level's make-up is Löwdin's, in the free atoms' orbitals. Each spin has levels of its own, which only roughly stand for the ion's multiplets.", "dipole_and_polarisability": "ωB97M-V without its VV10 term, in PySCF, with all electrons in x2c-TZVPPall and diffuse functions. The polarisability is the electronic part alone, from the dipole in small static fields."}, "checks_against_measurements": ["On 1 measured peak cross section of a transition metal's compound, BEB on Hartree–Fock's levels is off by 0.30 Å² (2.0%), but that is too few to judge. BEB on G₀W₀'s levels is off by 9.7%.", "The rates, and the cross sections away from the peak, aren't checked.", "On 23 measured first photoelectron bands of transition metals' compounds (mostly closed shells), G₀W₀ is off by a mean of 0.25 eV (2.6%) and at most 0.7 eV, which passes the limit of 5% that was set beforehand. Their deeper levels aren't checked.", "On 16 measured polarisabilities (of hydrides, halides, three metallocenes and OsO4), ωB97M-V is off by a mean of 0.31 Å³ (3.6%), which passes the limit of 6% that was set beforehand, as do its trends. It had no case like this one, so this counts as unchecked."], "vertical_ionisation_energy_eV": {"ωB97M-V": 7.47, "PBE0-D3(BJ)": 7.42, "r²SCAN-D4": 7.31, "B2GP-PLYP-D3(BJ)": 7.24, "CCSD(T)": 7.38}, "Hartree–Fock_orbitals_[binding_eV,kinetic_eV,electrons]": [[9.1, 39.2, 1, "moved to the ionisation energy"], [11.9, 52.3, 1], [12.3, 54.0, 3], [12.6, 54.9, 3], [12.9, 49.0, 3], [13.0, 55.3, 1], [13.5, 52.9, 1], [14.1, 54.7, 2], [17.0, 44.5, 1], [17.1, 36.9, 7], [17.4, 49.7, 2], [17.8, 44.8, 2], [25.0, 44.0, 4], [31.8, 81.7, 2], [35.9, 71.6, 4], [46.0, 46.8, 1], [47.9, 45.3, 3], [48.6, 45.3, 2], [76.9, 30.9, 2], [307.0, 436.0, 4], [559.1, 794.5, 6]], "BEB_cross_section_Å²": {"8 eV": 0.0597, "10 eV": 0.296, "12 eV": 0.508, "15 eV": 1.6, "20 eV": 4.17, "30 eV": 8.45, "50 eV": 12.4, "70 eV": 13.6, "100 eV": 13.8, "200 eV": 11.5, "500 eV": 7.06, "1000 eV": 4.36}, "its_peak": {"eV": 87, "Å²": 13.9}, "BEB_rate_coefficient_for_Maxwellian_electrons_m³_per_s": {"kT = 2 eV": {"value": 3.9e-16, "with_the_methods'_highest_and_lowest_ionisation_energies": [3.9e-16, 4.4e-16]}, "kT = 3 eV": {"value": 2.6e-15, "with_the_methods'_highest_and_lowest_ionisation_energies": [2.6e-15, 2.8e-15]}, "kT = 5 eV": {"value": 1.6e-14, "with_the_methods'_highest_and_lowest_ionisation_energies": [1.6e-14, 1.6e-14]}, "kT = 10 eV": {"value": 8.5e-14, "with_the_methods'_highest_and_lowest_ionisation_energies": [8.5e-14, 8.6e-14]}}, "on_G₀W₀'s_levels": {"G₀W₀_levels_[binding_eV,kinetic_eV,electrons,make-up]": [[7.5, 36.5, 1, "59% Nb 4d, 24% Nb 5s"], [10.8, 57.8, 4, "76% O 2p"], [11.1, 58.0, 2, "72% O 2p"], [11.5, 53.7, 4, "68% O 2p"], [12.0, 52.9, 2, "67% O 2p, 26% Nb 4d"], [12.5, 54.9, 2, "54% O 2p"], [15.6, 40.9, 1, "38% C 2p, 37% O 2p"], [15.6, 41.8, 1, "39% O 2p, 37% C 2p"], [15.8, 34.2, 6, "46% C 2p, 25% O 2p"], [15.9, 52.2, 2, "51% O 2p, 22% C 2p"], [16.1, 46.5, 2, "45% O 2p, 30% C 2p"], [22.3, 46.2, 4, "36% C 2s, 30% H 1s"], [26.5, 83.6, 2, "80% O 2s"], [30.5, 71.8, 4, "64% O 2s"], [41.9, 45.6, 2, "96% Nb 4p", "DFT's"], [42.8, 45.1, 4, "93% Nb 4p", "DFT's"], [67.4, 31.0, 2, "96% Nb 4s", "DFT's"], [280.9, 435.6, 4, "99% C 1s", "DFT's"], [522.8, 793.8, 6, "100% O 1s", "DFT's"]], "BEB_cross_section_Å²": {"8 eV": 0.0564, "10 eV": 0.301, "12 eV": 0.817, "15 eV": 2.49, "20 eV": 5.8, "30 eV": 10.6, "50 eV": 14.9, "70 eV": 16.1, "100 eV": 16.1, "200 eV": 13.2, "500 eV": 8.02, "1000 eV": 4.92}, "its_peak": {"eV": 82, "Å²": 16.2}, "BEB_rate_coefficient_for_Maxwellian_electrons_m³_per_s": {"kT = 2 eV": 5.3e-16, "kT = 3 eV": 3.7e-15, "kT = 5 eV": 2.2e-14, "kT = 10 eV": 1.1e-13}, "agreement": "Its first level, at 7.52 eV, is 1% above ωB97M-V's vertical ionisation energy. Its peak is 17% above that on Hartree–Fock's levels, and its rate at kT = 3 eV is 42% above theirs."}, "in_ωB97M-V": {"dipole_moment_D": 2.48, "mean_polarisability_Å³": 12.4}, "atoms_in_ωB97X-D3(BJ)_Å": "Nb 0.000 0.000 0.000; O -0.504 1.575 -0.403; C -1.328 -0.533 2.859; O -0.546 -0.635 1.695; H -0.709 -0.757 3.732; H -2.149 -1.255 2.817; H -1.743 0.474 2.964; C 0.253 -1.409 -2.844; O 0.329 -1.151 -1.464; H -0.523 -2.155 -3.039; H 1.212 -1.804 -3.192; H 0.021 -0.496 -3.400", "run_times": ["ωB97X-D3(BJ) relaxations of a neutral species, with its vibrations, and its single points in four functionals and with spin–orbit coupling, and its ions at that structure, its Hartree–Fock orbitals and its dipole in small fields, in PySCF (12 atoms): 1,280 s on 8 vCPUs (AMD EPYC).", "ωB97X-D3(BJ) single points of a neutral and its cation, with the neutral's Hartree–Fock orbitals and G0W0 levels, in PySCF (12 atoms): 129 s on 4 vCPUs (AMD EPYC)."]}